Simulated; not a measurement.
{"material": "amorphous Sc₂₈Al₂₅Hf₂₅Sr₂₂ oxynitride with 25% N", "family": "amorphous high-κ oxides", "design": {"base": "Hf", "second": "Sr", "second_percent": 22, "third": "Al", "third_percent": 25, "fourth": "Sc", "fourth_percent": 28, "nitrogen": 25}, "nominal_atomic_percent": {"Al": 10.65, "Hf": 10.65, "N": 14.35, "O": 43.04, "Sc": 11.93, "Sr": 9.37}, "method": "One cell of this glass, which learned potentials quenched from the melt and DFT then relaxed. One cell's values scatter about the glass's. Springs kept the hot anions from pairing. So fast a quench leaves more disorder than a real glass has, and the composition may really crystallise or unmix. VASP then calculated the cells in r²SCAN+rVV10 at one k-point, without spin. A cell counts as relaxed if no force is over 0.15 eV/Å. A learned potential proposes how the ions follow a strain or a field, and directions in which it slides are pinned. That can leave one cell's modulus a fifth too high. The moduli are Voigt's averages, an upper bound. Neighbours are counted within 1.32 times the cation's usual distance to its three nearest anions, and their means are over the cations. The mean bond length averages each kind of bond's median. The formation energy is from the elements' crystals and molecules, whose runs had their own cutoff and k-meshes, with no correction. The electrons' responses are plain r²SCAN's. The spectrum is of independent electrons on a finer mesh, with the empty bands raised by HSE06's shift. Tauc's line is fitted where α is 30,000 to 200,000 per cm, and no gap is given where it ends well below the cells' lowest transitions. The index is at 633 nm, from ε∞ in a finite field, with that spectrum's dispersion.", "check_against_measurements": {"summary": "Against measurements on dense films and bulk glasses of oxides and oxynitrides, this method's mean error, and its root-mean-square error in a change, were: density 1% low and 5% (45 cases); Young's modulus 18% low and 21% (29 cases); index 1% high and 3% (34 cases); dielectric constant κ 3% low and 37% (76 cases); Tauc gap 13% low and 23% (31 cases, and 1 with no value). Over amorphous materials of all sorts, they were 1% high and 2% for 50 bond lengths, and 1% high and 13% for 53 coordination numbers. No formation energy or thermal conductivity was compared.", "properties": {"density": {"bar": "met", "least_change_taken_as_resolved": "12%"}, "Young's modulus": {"bar": "missed, with an error in a change of 21% (23% among films), against a bar of 11% and 64% for predicting no change", "least_change_taken_as_resolved": "26%"}, "refractive index": {"bar": "missed, with an error in a change of 4.1% among films, against a bar of 3.5% and 19% for predicting no change", "least_change_taken_as_resolved": "7%"}, "dielectric constant κ": {"bar": "missed, with an error in a change of 37% (45% among films), against a bar of 15% and 90% for predicting no change", "least_change_taken_as_resolved": "57%"}, "Tauc gap": {"bar": "missed, with an error in a change of 23%, against a bar of 9% and 39% for predicting no change", "least_change_taken_as_resolved": "26%"}, "mean bond length": {"bar": "missed, with an error in a change of 2.7% among films, against a bar of 2% and 22% for predicting no change", "least_change_taken_as_resolved": "4%"}, "mean coordination number": {"bar": "missed, with an error in a change of 13% (15% among films), against a bar of 10% and 69% for predicting no change", "least_change_taken_as_resolved": "17%"}}}, "atoms_in_the_cell": {"Al": 11, "Hf": 11, "N": 15, "O": 43, "Sc": 12, "Sr": 9}, "density_g_per_cm3": 5.348, "youngs_modulus_gpa": 116.731, "mean_coordination": 5.186, "mean_bond_length_angstrom": 2.159, "formation_energy_ev_per_atom": -2.955, "bulk_modulus_gpa": 103.219, "shear_modulus_gpa": 44.502, "failures": [], "structure_from_the_learned_potential": {"cubic_cell_side_angstrom": 11.168, "positions_angstrom": {"Al": [[0.825, 8.719, 3.287], [1.655, 4.962, 4.167], [1.981, 5.573, 9.088], [10.64, 3.087, 4.277], [6.228, 0.361, 4.497], [6.284, 10.0, 0.433], [5.482, 2.976, 3.015], [1.655, 1.996, 4.911], [3.658, 8.37, 1.627], [6.576, 7.991, 8.921], [6.875, 1.672, 10.501]], "Hf": [[8.162, 2.698, 7.967], [2.493, 10.986, 7.323], [5.1, 9.631, 6.352], [4.239, 5.459, 3.096], [10.743, 4.505, 6.749], [2.444, 2.866, 8.861], [8.197, 1.24, 2.242], [3.377, 8.315, 9.931], [1.133, 6.306, 1.031], [10.041, 6.765, 3.903], [0.312, 10.417, 9.608]], "N": [[7.087, 0.46, 0.67], [11.044, 4.938, 4.623], [0.203, 2.534, 5.889], [4.505, 9.435, 0.308], [11.021, 7.405, 2.209], [2.431, 0.42, 5.304], [3.566, 4.616, 9.407], [0.197, 8.108, 4.924], [2.549, 7.519, 0.377], [2.03, 5.119, 2.375], [3.105, 9.03, 6.537], [4.976, 7.175, 2.299], [1.387, 1.111, 8.728], [5.753, 4.446, 4.157], [4.27, 3.694, 1.927]], "O": [[8.333, 7.99, 4.347], [10.944, 10.161, 3.01], [6.245, 3.364, 7.776], [7.411, 6.477, 8.615], [4.423, 10.726, 8.081], [7.776, 0.028, 3.782], [10.203, 8.902, 9.785], [0.782, 10.979, 0.256], [5.118, 7.309, 9.594], [8.633, 4.233, 6.313], [8.889, 1.146, 6.886], [10.096, 3.267, 8.307], [0.674, 2.252, 3.259], [2.592, 0.895, 2.195], [7.101, 2.907, 2.328], [5.107, 2.04, 10.224], [5.365, 7.798, 5.327], [3.015, 5.93, 4.808], [6.052, 0.394, 6.224], [5.02, 5.861, 7.125], [2.598, 3.414, 4.436], [1.374, 4.314, 7.917], [9.951, 1.406, 1.398], [8.576, 5.437, 3.28], [5.927, 5.153, 11.042], [8.2, 6.833, 0.37], [2.286, 2.781, 11.092], [2.55, 9.134, 2.868], [3.557, 2.021, 7.464], [9.083, 2.504, 3.844], [7.064, 9.065, 10.222], [5.28, 10.045, 4.224], [6.657, 8.866, 7.422], [10.019, 0.584, 9.317], [6.95, 8.942, 1.714], [2.336, 7.107, 8.305], [8.084, 2.987, 10.189], [0.656, 5.54, 10.369], [10.78, 6.457, 7.295], [7.126, 1.033, 8.869], [0.292, 10.181, 7.275], [5.107, 1.438, 3.737], [2.238, 9.799, 9.273]], "Sc": [[6.369, 8.33, 3.523], [4.415, 3.778, 11.076], [0.863, 8.188, 6.829], [3.408, 10.98, 3.665], [5.368, 1.317, 7.998], [0.491, 0.523, 2.063], [5.591, 5.25, 8.901], [3.711, 7.059, 6.306], [6.26, 7.202, 0.456], [7.831, 4.005, 4.298], [10.822, 1.326, 7.461], [2.379, 3.024, 2.038]], "Sr": [[4.385, 3.812, 6.078], [9.296, 8.929, 0.973], [9.653, 10.152, 5.032], [8.395, 10.331, 8.456], [9.679, 6.609, 9.479], [7.232, 6.515, 6.21], [10.712, 2.45, 10.55], [3.213, 0.393, 11.018], [8.054, 4.603, 0.93]]}}, "structure_relaxed_by_dft": {"cubic_cell_side_angstrom": 11.168, "positions_angstrom": {"Al": [[0.821, 8.728, 3.277], [1.652, 4.959, 4.167], [1.972, 5.571, 9.091], [10.636, 3.079, 4.292], [6.231, 0.351, 4.485], [6.288, 10.003, 0.425], [5.482, 2.991, 3.028], [1.659, 1.999, 4.907], [3.648, 8.368, 1.608], [6.588, 7.984, 8.912], [6.88, 1.676, 10.49]], "Hf": [[8.166, 2.698, 7.956], [2.516, 11.021, 7.336], [5.101, 9.624, 6.345], [4.225, 5.47, 3.109], [10.741, 4.506, 6.754], [2.444, 2.867, 8.889], [8.195, 1.242, 2.244], [3.381, 8.315, 9.901], [1.138, 6.308, 1.026], [10.05, 6.769, 3.921], [0.311, 10.427, 9.615]], "N": [[7.089, 0.466, 0.665], [11.044, 4.932, 4.627], [0.216, 2.542, 5.902], [4.512, 9.416, 0.297], [11.033, 7.406, 2.216], [2.445, 0.428, 5.306], [3.567, 4.625, 9.406], [0.205, 8.131, 4.925], [2.552, 7.506, 0.351], [2.045, 5.134, 2.376], [3.1, 9.037, 6.553], [4.975, 7.177, 2.29], [1.375, 1.116, 8.744], [5.755, 4.466, 4.17], [4.275, 3.7, 1.933]], "O": [[8.336, 7.977, 4.357], [10.932, 10.165, 2.999], [6.234, 3.36, 7.768], [7.412, 6.461, 8.607], [4.442, 10.718, 8.085], [7.777, 0.007, 3.764], [10.196, 8.905, 9.781], [0.788, 10.984, 0.264], [5.123, 7.309, 9.575], [8.634, 4.216, 6.31], [8.894, 1.14, 6.883], [10.092, 3.268, 8.307], [0.671, 2.251, 3.272], [2.594, 0.897, 2.208], [7.105, 2.913, 2.352], [5.11, 2.045, 10.217], [5.348, 7.795, 5.322], [3.005, 5.926, 4.826], [6.045, 0.393, 6.213], [5.016, 5.856, 7.124], [2.602, 3.414, 4.423], [1.369, 4.311, 7.926], [9.949, 1.437, 1.401], [8.605, 5.422, 3.288], [5.931, 5.156, 11.025], [8.189, 6.839, 0.369], [2.303, 2.783, 11.094], [2.541, 9.134, 2.85], [3.553, 1.999, 7.493], [9.085, 2.477, 3.862], [7.063, 9.06, 10.218], [5.278, 10.039, 4.221], [6.664, 8.85, 7.409], [10.013, 0.594, 9.335], [6.947, 8.952, 1.716], [2.334, 7.104, 8.315], [8.077, 3.0, 10.18], [0.645, 5.513, 10.378], [10.776, 6.466, 7.287], [7.138, 1.033, 8.864], [0.276, 10.199, 7.28], [5.119, 1.439, 3.727], [2.238, 9.81, 9.268]], "Sc": [[6.369, 8.327, 3.52], [4.427, 3.785, 11.081], [0.865, 8.221, 6.828], [3.413, 10.973, 3.666], [5.386, 1.314, 7.99], [0.486, 0.531, 2.064], [5.608, 5.235, 8.888], [3.702, 7.053, 6.321], [6.242, 7.213, 0.438], [7.832, 3.987, 4.289], [10.823, 1.319, 7.459], [2.387, 3.017, 2.042]], "Sr": [[4.362, 3.805, 6.09], [9.289, 8.927, 0.981], [9.652, 10.166, 5.037], [8.402, 10.326, 8.457], [9.671, 6.603, 9.482], [7.205, 6.487, 6.193], [10.702, 2.47, 10.547], [3.215, 0.383, 11.039], [8.05, 4.612, 0.932]]}}, "run_times": ["melt and quench on the learned potential PET-MAD-S 1.6 (with VASP's single points, to correct its pressure), 6 runs (99 to 103 atoms): 6,937 to 10,936 s each on 4 vCPUs (AMD EPYC).", "r²SCAN+rVV10 relaxation in VASP, 6 runs (99 to 103 atoms): 539 to 1,393 s each on 16 vCPUs (AMD EPYC, Intel Xeon).", "r²SCAN response to a field in VASP, 4 runs (99 to 103 atoms): 1,014 to 4,088 s each on 16 vCPUs (AMD EPYC, Intel Xeon).", "r²SCAN+rVV10 force constants in VASP, 4 runs (99 to 103 atoms): 570 to 2,225 s each on 16 vCPUs (AMD EPYC).", "r²SCAN+rVV10 elastic constants in VASP, 6 runs (99 to 103 atoms): 1,191 to 1,968 s each on 16 vCPUs (AMD EPYC, Intel Xeon).", "HSE06 levels in VASP, 4 runs (99 to 103 atoms): 224 to 359 s each on 16 vCPUs (AMD EPYC, Intel Xeon).", "r²SCAN optical spectrum in VASP, 4 runs (99 to 103 atoms): 589 to 909 s each on 16 vCPUs (AMD EPYC, Intel Xeon)."]}